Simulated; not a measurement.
{"formula": "Y4Te3Se4", "space_group": "C2/m", "property": "spin–orbit splittings at the band edges", "method": {"name": "r²SCAN with spin–orbit coupling", "program": "dft", "known_error": "In our tests on 11 semiconductors with no atom heavier than tellurium, r²SCAN's split-off energies were typically 5% under the measured ones (in Carrier and Wei, arXiv:cond-mat/0403409), while its gaps are usually too narrow, and its spin splittings have had only one test against measurement (Sakano et al., arXiv:1205.3005)."}, "notes": ["The bands, and so the gap, were made self-consistent with spin–orbit coupling, with no atom moved.", "The crystal has an inversion, which with time reversal keeps every level twofold, so no band's spins are split.", "Coordinates of k are in the reciprocal axes of the conventional cell.", "The remaining notes are on the crystal's structure and ground state.", "The gap in r²SCAN+rVV10 is typically 20 to 30% too narrow, by our tests."], "structure": {"cell": {"a": 6.974, "b": 13.938, "c": 6.957, "beta": 105.62}, "sites": [["Y", "8j", 0.2404, 0.3425, 0.744], ["Te", "2a", 0, 0, 0], ["Te", "4i", 0.376, 0, 0.6265], ["Se", "4g", 0, 0.2899, 0], ["Se", "4h", 0, 0.2047, 0.5]], "relaxed_in": "r²SCAN+rVV10", "starting_structure": "a calculated one, made by putting other elements into a structure from the Materials Project or the Crystallography Open Database and relaxing it with the learned potential PET-OMat"}, "values": {"r²SCAN_gap_without_the_coupling_eV": 1.61, "r²SCAN_gap_with_the_coupling_eV": 1.53, "valence_top_at": "near k = (0.33, 0, −0.38)", "conduction_bottom_at": "zone-boundary point k = (0, 0, 0.5)", "valence_spin_splitting_meV": 0, "valence_spin_splitting_coefficient_α_eV_Å": 0, "conduction_spin_splitting_meV": 0, "conduction_spin_splitting_coefficient_α_eV_Å": 0}, "ground_state": {"method": "r²SCAN+rVV10", "program": "dft", "energy_above_hull_meV_per_atom": 11, "magnetic_order": "none"}, "notes_on_the_results": {"notes": ["Without the coupling, neither edge is a threefold level that lies clear of the other bands, so no split-off energy is given."]}, "run_times": {"this_property": ["r²SCAN single point, 2 runs (11 atoms): 11 s (36 k-points) and 25 s (135 k-points) on 4 vCPUs (AMD EPYC).", "r²SCAN single point with band energies, 2 runs (11 atoms, 36 k-points): 9 s (bands at 76 k-points) and 10 s (bands at 81 k-points) on 16 vCPUs (AMD EPYC).", "r²SCAN single point with band energies (11 atoms, 36 k-points, bands at 50 k-points): 25 s on 4 vCPUs (AMD EPYC).", "r²SCAN+SOC single point with band energies (11 atoms, 36 k-points, with a search for the band edges over many further k-points): 21 s on 16 vCPUs (AMD EPYC).", "Together these used 15 vCPU-minutes."]}}